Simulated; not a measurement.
{"formula": "Ni3Pd2In8", "space_group": "Cmmm", "property": "optical response and colour of a metal", "method": {"name": "r²SCAN", "program": "dft", "known_error": "In our tests on 21 metals, its reflectance near 633 nm missed the measured one by 4 percentage points in the median, but by 19 to 28 in copper, TiN and AuAl₂, and in an earlier test by 38 in VN."}, "notes": ["The spectrum is that of independent particles, without local fields or spin–orbit coupling. The free electrons' damping isn't calculated, but taken as 0.1 eV. The transitions between bands are smeared by 0.1 eV, and their lifetimes, which would smooth peaks and dips, are left out.", "A reflectance is a flat surface's at normal incidence, and the colour is that of its mirror reflection in daylight. They and ε are means over polarisations. The film is free-standing and has that mean ε, and the sunlight is AM1.5G. The sphere is far smaller than the wavelength, and a value for a range is a mean over photon energy. The dip is the lowest clear local minimum from 390 to 750 nm, and its place is only rough.", "The lowest plasmon is taken as the first energy at which ε₁ rises through zero with an ε₂ under 2, or under 5 if that zero is sharp. The strongest peak of energy loss can lie far higher. Over 8 eV ε₁ often grazes zero, so the plasmon can be many eV wide, and another zero could have counted. Its energy hasn't been tested against measurement."], "structure": {"cell": {"a": 8.842, "b": 12.732, "c": 4.422}, "sites": [["Ni", "2a", 0, 0, 0], ["Ni", "4h", 0.2447, 0, 0.5], ["Pd", "4i", 0, 0.2497, 0], ["In", "4j", 0, 0.1238, 0.5], ["In", "4j", 0, 0.3817, 0.5], ["In", "8p", 0.2461, 0.3787, 0]], "relaxed_in": "r²SCAN", "starting_structure": "a calculated one from the Alexandria database"}, "values": {"unscreened_plasma_energy_of_free_electrons_eV": 6.03, "least_unscreened_plasma_energy_over_polarisations_eV": 5.76, "polarisation_of_plasmon_and_onset": "along c", "lowest_plasmon_eV": 12.15, "interband_onset_eV": null, "reflectance_percent": {"450 nm": 57, "550 nm": 51, "633 nm": 49, "650 nm": 50}, "permittivity_at_633_nm": {"ε1": -1.7, "ε2": 12}, "dip_in_reflectance": {"wavelength_nm": 610, "reflectance_percent": 48}, "interband_ε2": {"0.5 eV": 92, "0.75 eV": 35, "1 eV": 19, "1.25 eV": 13, "1.5 eV": 9.6, "2 eV": 12, "3 eV": 13, "5 eV": 6.1}, "plasmonic_quality_−ε1/ε2_at_633_nm": 0.14, "colour_CIELAB": {"L*": 77, "a*": 0, "b*": -6, "C*": 6}, "sunlight_absorbed_by_an_opaque_piece_percent": 32, "daylight_through_a_10_nm_film_percent": 28, "width_of_hyperbolic_range_eV": 0.0, "absorption_of_a_small_sphere_in_water_um2_per_um3": {"400 to 700 nm": 17, "700 to 1350 nm": 5.8}, "mean_interband_ε2_from_800_to_2500_nm": 27}, "ground_state": {"method": "r²SCAN", "program": "dft", "energy_above_hull_meV_per_atom": 48, "magnetic_order": "none"}, "notes_on_the_results": {"notes": ["The free electrons' plasma energy is 6.03 eV (5.8 along a, 5.9 along b and 6.5 along c). The plasmon is given for light polarised along c, where the crystal conducts best. That polarisation's ε₁ first rises through zero at 2.18 eV, but with an ε₂ of 13 that is too damped to count as a plasmon. The lowest zero that is sharp, or has little loss, is the plasmon at 12.15 eV.", "Up to 8 eV, the mean ε₂ of the transitions between bands has a local peak of 17 at 2.5 eV. For light polarised along c, the ε₂ of the transitions between bands is already over 1 at 0.3 eV, the lowest energy that is looked at, so no onset is given. A clear window, in which it stays under 1 just above the plasmon, is looked for only where the plasmon lies under 5 eV.", "At 633 nm, depending on the polarisation, it reflects 48% along a, 49% along b and 50% along c, a contrast of 2 points.", "Between 0.5 and 5 eV, a small sphere of it in water absorbs with its most prominent peak at 1.85 eV, where its cross-section for each volume is 17 μm² per μm³ and ε is −4.1 + 11i for the polarisation that absorbs most. By 5 eV that cross-section has risen further, to 85. The sphere's plasmon needs ε₁ near −3.5 and a small ε₂.", "From 2.02 eV to 2.50 eV, ε₁ is negative for one polarisation and positive for another. But to count as hyperbolic it has to be larger in size than ε₂ in both, and no such range is 0.05 eV wide. Within that stretch it comes nearest at 2.08 eV, where ε is 1.0 + 14i along a, −0.33 + 15i along b and −0.97 + 13i along c."]}, "run_times": {"this_property": ["r²SCAN single point with independent-particle optics (13 atoms, 250 k-points, 199 bands, k·p interpolation between the k-points): 4.9 min on 4 vCPUs (Intel Xeon)."]}}